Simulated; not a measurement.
{"formula": "Sr3BN3", "space_group": "P4/mmm", "property": "electronic permittivity and Born charges", "method": {"name": "HSE06 perturbation theory, with the ions held, on the structure from r²SCAN", "program": "dft", "known_error": "In our tests of HSE06 on 19 crystals without moments, the electronic permittivity was typically 2% from the measured one, and at worst 35% too low."}, "notes": ["Those differ slightly, which adds to the error of any difference between the runs, and can by itself fail a check.", "The indices and the reflectance, at normal incidence, hold well below the gap and above the vibrations, and the polarisability is by Clausius and Mossotti's relation. A single permittivity is a mean over directions, and the single index and the reflectance follow from the mean electronic permittivity. The principal indices are listed lowest first, and the birefringence is their spread.", "Tensors have x along a and y in the plane of a and b, and a Born tensor is that of the atom at its site's listed position, with a row for each direction of the field. An element's sites are numbered in the structure's order.", "The structure's stability wasn't tested in HSE06."], "caution": "Some of these results are doubtful; see the notes after them.", "values": {"electronic_permittivity": 4.71, "refractive_index": 2.17, "principal_refractive_indices": [2.022, 2.022, 2.44], "birefringence": 0.418, "reflectance_below_the_gap": 0.136, "electronic_polarisability_Å3_per_formula_unit": 16.2, "electronic_permittivity_tensor": [[4.09, 0, 0], [0, 4.09, 0], [0, 0, 5.95]], "born_charges_e": [{"site": "Sr1", "mean": 2.43, "tensor": [[2.47, 0, 0], [0, 2.47, 0], [0, 0, 2.33]]}, {"site": "Sr2", "mean": 2.35, "tensor": [[2.23, 0, 0], [0, 2.23, 0], [0, 0, 2.59]]}, {"site": "B", "mean": 0.97, "tensor": [[-0.33, 0, 0], [0, -0.33, 0], [0, 0, 3.56]]}, {"site": "N1", "mean": -3.46, "tensor": [[-3.12, 0, 0], [0, -3.12, 0], [0, 0, -4.14]]}, {"site": "N2", "mean": -2.32, "tensor": [[-1.74, 0, 0], [0, -1.74, 0], [0, 0, -3.47]]}]}, "structure": {"cell": {"a": 3.825, "c": 8.395}, "sites": [["Sr", "1a", 0, 0, 0], ["Sr", "2h", 0.5, 0.5, 0.2858], ["B", "1b", 0, 0, 0.5], ["N", "1c", 0.5, 0.5, 0], ["N", "2g", 0, 0, 0.3392]], "relaxed_in": "r²SCAN", "starting_structure": "a calculated one from the Open Quantum Materials Database"}, "ground_state": {"method": "r²SCAN", "program": "dft", "energy_above_hull_meV_per_atom": 0, "magnetic_order": "none"}, "notes_on_the_results": {"notes": ["The field's first k-mesh was too coarse, so HSE06's response is from a finer one.", "Where the gap without exact exchange is narrow or closed, as it is here, HSE06's electronic permittivity can be far off.", "The remaining notes are on the crystal's structure and ground state.", "At its size, the gap in r²SCAN is typically 20 to 40% too narrow, by our tests, and can be under half the real one."]}, "run_times": {"this_property": ["HSE06 single point (7 atoms, 64 k-points): 8 s on 16 vCPUs (AMD EPYC).", "HSE06 DFPT permittivity and Born charges with their ground state (7 atoms, 64 k-points): 2.9 min on 16 vCPUs (AMD EPYC).", "r²SCAN DFPT permittivity and Born charges with their ground state (7 atoms, 64 k-points): 32 s on 4 vCPUs (AMD EPYC).", "r²SCAN DFPT permittivity and Born charges with their ground state (7 atoms, 192 k-points, 605-point k-mesh for the density and further k-points of its own for the field's response): 17 s on 16 vCPUs (AMD EPYC).", "HSE06 DFPT permittivity and Born charges with their ground state (7 atoms, 405 k-points, further k-points of its own for the field's response): 56 s on 32 vCPUs (AMD EPYC).", "Together these used 85 vCPU-minutes."]}}